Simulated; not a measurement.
{"formula": "ThNi2Ge2", "space_group": "I4/mmm", "property": "orbital make-up of the electronic states", "method": {"name": "r²SCAN, with Löwdin's projections of the states", "program": "our DFT code", "known_error": "In our tests on 61 crystals, our DFT code and VASP agreed within 0.05 eV on a centre and 1 point on a share nine times in ten, but another choice of orbitals often changes a share by 10 to 60% of itself, and typically moves a centre by 0.1 eV, or by 0.3 for an early metal's d and 0.7 for a metal's p."}, "notes": ["Our DFT code projects the states on free atoms' orbitals, made orthogonal by Löwdin's method, and our own script averages over energy, so counts and shares are approximate.", "A shell's centre is the mean energy of the middle 80% of its filled states, over all its element's atoms, and its marks are the means around their 10% and 90% points. Its count includes its share of the bonds, so a formally empty shell has one too.", "Energies are from the Fermi level, and states are counted down to −12 eV, or −17 for Th 6d, Ge 4s and Ge 4p. A shell may have gaps between its marks, so its centre is a mean and needn't be a level. Weight in a distant band can pull a mark far out, and the centre too.", "Densities of states are of both spins, and are converged to about 5%, except beside narrow peaks and in dips. Those at the Fermi level are averaged over about 0.1 eV, so beside a steep edge they take in its tail.", "The rest of the states lies in shells that aren't named, such as most elements' outer s, or in no orbital, as between the atoms. Most metals' empty p shells aren't projected on, so their neighbours' counts and shares take in part of that weight.", "The d shell of Th is wide enough to take in part of the neighbours' states, so its weight in the filled states and at the Fermi level can be too high.", "The f shell of Th is empty in the free atom, so its count is mixed in from other states, and its weight in the filled states and at the Fermi level depends much on the projection.", "These states are calculated without spin–orbit coupling, which would split Th 5f and Th 6d.", "The remaining notes are on the crystal's structure and ground state.", "A real form can lie above another if it is made at high pressure or temperature. DFT can also misrank two forms, as r²SCAN puts rutile above anatase, and hcp Co above bcc."], "caution": "The crystal's structure or ground state is in some doubt; see the notes after the results.", "values": {"filled_shells": {"Th 6d": {"electrons_per_atom": 2.9, "centre_eV": -2.9, "lower_mark_eV": -8.4, "upper_mark_eV": -0.4}, "Th 5f": {"electrons_per_atom": 0.5, "centre_eV": -2.01, "lower_mark_eV": -5.4, "upper_mark_eV": -0.3}, "Ni 3d": {"electrons_per_atom": 8.9, "centre_eV": -2.01, "lower_mark_eV": -3.5, "upper_mark_eV": -0.6}, "Ge 4s": {"electrons_per_atom": 1.3, "centre_eV": -9.25, "lower_mark_eV": -10.7, "upper_mark_eV": -5.0}, "Ge 4p": {"electrons_per_atom": 3.0, "centre_eV": -3.47, "lower_mark_eV": -6.1, "upper_mark_eV": -0.9}}, "states_at_the_fermi_level_per_eV_per_atom": 0.5, "mean_states_per_eV_per_atom_in_ranges_from_the_fermi_level": {"−1.5 to 0 eV": 0.86, "−0.3 to 0 eV": 0.66, "0 to 0.3 eV": 0.46, "0 to 1.5 eV": 0.37}, "shares_at_the_fermi_level_percent": {"Ni 3d": 44, "Th 6d": 20, "Ge 4p": 18, "Th 5f": 9, "Ge 4s": 3, "the rest": 5}, "states_at_the_fermi_level_per_eV_per_atom_of_its_element": {"Th 6d": 0.51, "Th 5f": 0.22, "Ni 3d": 0.55, "Ge 4s": 0.034, "Ge 4p": 0.23}}, "structure": {"cell": {"a": 4.167, "c": 9.649}, "sites": [["Th", "2a", 0, 0, 0], ["Ni", "4d", 0, 0.5, 0.25], ["Ge", "4e", 0, 0, 0.3667]], "relaxed_in": "r²SCAN", "starting_structure": "a calculated one from the Materials Project"}, "ground_state": {"method": "r²SCAN", "program": "our DFT code", "energy_above_hull_meV_per_atom": 21, "magnetic_order": "none"}, "notes_on_the_results": {"notes": ["Within 1.5 eV of the Fermi level the density of states, per eV and atom and averaged over about 0.1 eV, is highest (1.44) at −0.55 eV. It stays above half of that from −0.83 to −0.18 eV. Within 1.5 eV of the Fermi level it is lowest (0.23) at +0.75 eV.", "The remaining notes are on the crystal's structure and ground state.", "The crystal lies 21 meV per atom above another structure of this formula, one built by analogy with a form of ThPt₂Ge₂, in space group P4/nmm."]}, "run_times": {"this_property": ["Our DFT code, r²SCAN single point with density of states (5 atoms, 9×9×9 k-mesh, 17×17×17 k-mesh for the density of states): 24 s on 4 vCPUs (AMD EPYC)."]}}